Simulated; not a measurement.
{"formula": "HfV2O7", "space_group": "Pa-3", "property": "point defect", "of": {"defect": "O vacancy", "site": ["O", "24d", 0.0634, 0.7039, 0.4078]}, "method": {"name": "DD-RSH-CAM supercell at one k-point, with the atoms held where r²SCAN left them after a search in PBEsol, and corrected for its size", "program": "VASP 6.6.1, with our DFT code for the band gap and the permittivities, and pydefect 0.10.1 for the correction", "known_error": "Seven anion vacancies' levels were 0.2 eV from measured ones on average."}, "notes": ["VASP then ran DD-RSH-CAM on four of the defect's structures and on the perfect cell, with the atoms held. Those are the states that were stable in r²SCAN or might become so, and the hybrid hasn't tested any other charge. The valence-band top is the perfect cell's highest level, moved by r²SCAN's step from its k-point to the true top, and the gap of 6.1 eV is DD-RSH-CAM's by our DFT code. These values leave out spin–orbit coupling, which hardly changes the ground state's gap. DD-RSH-CAM's share of exact exchange falls from 100% at short range to 26% at long range, which is the inverse of the crystal's electronic permittivity, and is half way between at 0.4 Å. Where a band edge is made of d levels whose shell isn't full, DD-RSH-CAM's gap can be far too wide: by 1 to 3 eV in the monoxides from MnO to NiO (Liu et al., 2020, J. Phys.: Condens. Matter 32, 015502). In our tests it is 0.7 eV too wide in TiO₂, whose shell is empty, and in LiCoO₂, whose cobalt has no moment, it is 6.5 eV where HSE06 gives 4.2.", "The remaining notes are on the crystal's structure and ground state.", "In our tests on thirteen oxides of pentavalent V, the gap in r²SCAN was from 13% narrower than the measured one to 30% wider, and more often wider."], "caution": "Some of these results are doubtful; see the notes after them.", "structure": {"cell": {"a": 8.874}, "sites": [["Hf", "4a", 0, 0, 0], ["V", "8c", 0.3854, 0.3854, 0.3854], ["O", "4b", 0.5, 0.5, 0.5], ["O", "24d", 0.0634, 0.7039, 0.4078]], "relaxed_in": "r²SCAN", "starting_structure": "a calculated one from the Materials Project"}, "values": {"host_band_gap_eV": 6.08, "stable_charges": [2, 1, 0], "further_charges_may_be_stable": true, "transition_levels": [{"charges": "+2/+1", "above_valence_band_eV": 3.13, "below_conduction_band_eV": 2.95}, {"charges": "+1/0", "above_valence_band_eV": 5.56, "below_conduction_band_eV": 0.52}]}, "ground_state": {"method": "r²SCAN", "program": "our DFT code", "energy_above_hull_meV_per_atom": 0, "magnetic_order": "none"}, "notes_on_the_results": {"notes": ["Charges from +2 to 0 were calculated, in a supercell of 80 atoms whose images lie 12.6 Å apart. There, at one mean-value k-point, away from Γ, VASP relaxed eight defect structures with PBEsol, and then, with r²SCAN, the best at each charge that the defect held. A relaxation stops, often at its first step in the second functional, once it is predicted to gain under 4 meV more in the first or 8 meV in the second, and that gain is counted. One that runs out of steps may have up to 50 meV left. The size correction (after Kumagai and Oba) uses a static permittivity of 14.4. Of two sites it is on the one that is lowest at a charge of +2, by 3.87 eV in PBEsol. Its other charges were started only there, and on another site its levels may differ.", "As the Fermi level rises through the gap, the defect's charge goes from +2 to +1, then 0. (+2/+1) lies 3.13 eV above the valence-band top and 2.95 eV below the conduction-band bottom. (+1/0) lies 5.56 eV above the valence-band top and 0.52 eV below the conduction-band bottom. No negative state was found to be stable in the gap.", "Counting from the valence-band top, the study from r²SCAN's energies, in HSE06's gap of 4.1 eV, has (+2/+1) at 3.16 eV; (+1/0) not settled. That puts (+2/+1) 0.98 eV below HSE06's conduction-band bottom.", "At a charge of +2, one O atom nearby moves 2.6 Å, into the empty site (so that the vacancy is then on that atom's site), and then has 1 V at 1.67 Å and 1 Hf at 2.16 Å. At a charge of +1, with one unpaired electron and 94% of the atoms' spin on one V, one O atom nearby moves 2.6 Å, into the empty site (so that the vacancy is then on that atom's site), and then has 1 V at 1.69 Å and 1 Hf at 2.12 Å. At a charge of 0, its nearest V (at first 1.68 Å away) moves about 0.05 Å inwards.", "At a charge of +1, DD-RSH-CAM leaves a force of 3.7 eV/Å, net of any in the perfect cell, on an atom, so that state might gain up to some tenths of an eV by relaxing.", "No run was made at a negative charge, since the search stops where PBEsol shows no level of the defect's own for more electrons, so such a state isn't ruled out.", "At a charge of +2 and +1 the vacancy has moved from the site that is named to a neighbouring one, which may be of another kind. Only the nearest neighbours are listed, so longer bonds may be left out."]}, "run_times": {"this_property": ["Our DFT code, r²SCAN DFPT permittivity and Born charges with their ground state (40 atoms, 3×3×3 k-mesh, further k-points of its own for the field's response): 38 s on 16 vCPUs (AMD EPYC).", "Our DFT code, RPA@r²SCAN dielectric matrix at one q-point with its ground state (40 atoms, 1 k-point, 2,915 empty bands, 100 eV screening cutoff): 3.0 min on 16 vCPUs (AMD EPYC).", "Our DFT code, DD-RSH-CAM single point (40 atoms, 3×3×3 k-mesh): 5.0 min on 16 vCPUs (AMD EPYC).", "Our DFT code, DD-RSH-CAM's screened stand-in single point with band energies (40 atoms, 3×3×3 k-mesh, bands at 1 k-point): 3.9 min on 32 vCPUs (AMD EPYC).", "Our DFT code, HSE06 single point with band energies (40 atoms, 3×3×3 k-mesh, bands at 1 k-point): 2.8 min on 32 vCPUs (AMD EPYC).", "Our DFT code, r²SCAN single point with band energies (40 atoms, 32 k-points, bands at 4 k-points): 17 s on 4 vCPUs (AMD EPYC 9R45).", "Our DFT code, r²SCAN DFPT Γ-point phonons, permittivity and Born charges with their ground state (40 atoms, 3×3×3 k-mesh, further k-points of its own for the field's response): 12 min on 4 vCPUs (Intel Xeon Platinum 8259CL).", "pydefect, finite-size charge corrections, 9 runs: 2 s each on 4 vCPUs, summing to 18 s.", "Its runs, timed or not, include those on the perfect crystal, and the semilocal search for the defect's structures."]}}